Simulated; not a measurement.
{"formula": "La5Y", "space_group": "Cmmm", "property": "Bader charges", "method": {"name": "r²SCAN, with Bader's analysis of the density", "program": "our DFT code", "known_error": "In our tests on over 100 crystals, our DFT code's and VASP's mean charges of an element differed by 0.01 e in the median, and by about 0.3 e at most, in perchlorates, where our DFT code's match a calculation with all the electrons."}, "notes": ["Sites are numbered by element in the order of the structure's list, and are given only where an element's atoms differ by 0.05 e or more.", "A Bader charge is not an oxidation state: in a salt it's usually smaller, and in an alloy it also counts how the atoms share the space.", "Our own script averages the atoms' charges, and gives any maximum of the density on a bond between two like atoms of a non-metal or metalloid to those atoms.", "The remaining notes are on the crystal's structure and ground state.", "r²SCAN can give a metal moments that are too large, or that the real one lacks, and can choose the wrong order."], "caution": "Some of these results are doubtful; see the notes after them.", "values": {"mean_charges_e": null}, "structure": {"cell": {"a": 5.35, "b": 15.633, "c": 5.342}, "sites": [["La", "2a", 0, 0, 0], ["La", "4i", 0, 0.3338, 0], ["La", "4j", 0, 0.1679, 0.5], ["Y", "2c", 0.5, 0, 0.5]], "relaxed_in": "r²SCAN", "starting_structure": "a calculated one from the Alexandria database"}, "ground_state": {"method": "r²SCAN", "program": "our DFT code", "energy_above_hull_meV_per_atom": 6, "magnetic_order": "antiferromagnetic"}, "notes_on_the_results": {"notes": ["A run for this analysis departs from the ground state's: a moment differs by 0.23 μB. So one of the two isn't converged, or they are in different states. For that reason its figures, which follow, don't count as the crystal's values.", "Bader charges, in e, as each element's mean: La −0.02 and Y +0.10.", "Where an element's atoms differ, their charges by site are: La1 −0.06, La2 +0.00 and La3 −0.02.", "The atoms' regions have mean volumes, in Å³, of: La 37.8 and Y 34.2.", "The remaining notes are on the crystal's structure and ground state.", "In its magnetic order, a distortion shifts atoms by up to 0.02 Å, which is averaged out in the structure that is given."]}, "run_times": {"this_property": ["Our DFT code, r²SCAN single point with Bader charges, 2 runs (24 atoms, 100 k-points, spin-polarised): 3.9 to 9.6 min each on 16 vCPUs (AMD EPYC)."]}}